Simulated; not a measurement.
{"formula": "C10H14N2O3", "space_group": "P-1", "property": "spin–orbit splittings at the band edges", "method": {"name": "r²SCAN with spin–orbit coupling", "program": "dft", "known_error": "In our tests on 11 semiconductors with no atom heavier than tellurium, r²SCAN's split-off energies were typically 5% under the measured ones (in Carrier and Wei, arXiv:cond-mat/0403409), while its gaps are usually too narrow, and its spin splittings have had only one test against measurement (Sakano et al., arXiv:1205.3005)."}, "notes": ["The bands, and so the gap, were made self-consistent with spin–orbit coupling, with no atom moved.", "The crystal has an inversion, which with time reversal keeps every level twofold, so no band's spins are split.", "Coordinates of k are in the reciprocal axes of the conventional cell.", "The remaining notes are on the crystal's structure and ground state.", "In a crystal of molecules, the gap in r²SCAN+rVV10 was typically 35 to 45% narrower than by G₀W₀ in our tests."], "structure": {"cell": {"a": 5.443, "b": 9.537, "c": 9.942, "alpha": 71.8, "beta": 85.56, "gamma": 82.93}, "sites": [["C", "2i", 0.0264, 0.0309, 0.2846], ["C", "2i", 0.0734, 0.7843, 0.9912], ["C", "2i", 0.1165, 0.2472, 0.0845], ["C", "2i", 0.1257, 0.6881, 0.139], ["C", "2i", 0.1589, 0.9957, 0.7921], ["C", "2i", 0.1615, 0.1486, 0.2235], ["C", "2i", 0.2059, 0.9041, 0.9297], ["C", "2i", 0.215, 0.6561, 0.5742], ["C", "2i", 0.3395, 0.6101, 0.7155], ["C", "2i", 0.4309, 0.4969, 0.287], ["H", "2i", 0.0347, 0.3687, 0.8105], ["H", "2i", 0.0627, 0.9567, 0.39], ["H", "2i", 0.0473, 0.7308, 0.5749], ["H", "2i", 0.1787, 0.7537, 0.2021], ["H", "2i", 0.1635, 0.5589, 0.551], ["H", "2i", 0.2125, 0.5561, 0.8016], ["H", "2i", 0.2883, 0.4907, 0.1004], ["H", "2i", 0.2805, 0.4408, 0.3532], ["H", "2i", 0.3065, 0.1696, 0.2813], ["H", "2i", 0.3465, 0.9286, 0.988], ["H", "2i", 0.3391, 0.7123, 0.4878], ["H", "2i", 0.3863, 0.7076, 0.7399], ["H", "2i", 0.4731, 0.585, 0.3272], ["H", "2i", 0.4852, 0.6194, 0.0774], ["O", "2i", 0.2395, 0.3595, 0.0289], ["O", "2i", 0.2628, 0.196, 0.6066], ["O", "2i", 0.4305, 0.1553, 0.8083], ["N", "2i", 0.2917, 0.1215, 0.7323], ["N", "2i", 0.3385, 0.5715, 0.1419]], "relaxed_in": "r²SCAN+rVV10", "starting_structure": "a measured one from the Crystallography Open Database"}, "values": {"r²SCAN_gap_without_the_coupling_eV": 2.2, "r²SCAN_gap_with_the_coupling_eV": 2.2, "valence_top_at": "zone-boundary point k = (0.5, 0.5, 0.5)", "conduction_bottom_at": "zone-boundary point k = (0.5, 0.5, 0.5)", "valence_spin_splitting_meV": 0, "valence_spin_splitting_coefficient_α_eV_Å": 0, "conduction_spin_splitting_meV": 0, "conduction_spin_splitting_coefficient_α_eV_Å": 0}, "ground_state": {"method": "r²SCAN+rVV10", "program": "dft", "energy_above_hull_meV_per_atom": 255, "magnetic_order": "none"}, "notes_on_the_results": {"notes": ["Without the coupling, neither edge is a threefold level that lies clear of the other bands, so no split-off energy is given."]}, "run_times": {"this_property": ["r²SCAN single point, 2 runs (58 atoms): 7 s (24 k-points) and 20 s (96 k-points) on 16 vCPUs (AMD EPYC).", "r²SCAN single point with band energies, 2 runs (58 atoms, 24 k-points): 7 s (bands at 8 k-points) and 17 s (bands at 69 k-points) on 16 vCPUs (AMD EPYC).", "r²SCAN+SOC single point with band energies (58 atoms, 24 k-points, with a search for the band edges over many further k-points): 22 s on 16 vCPUs (AMD EPYC).", "Together these used 19 vCPU-minutes."]}}